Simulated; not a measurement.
{"material": "amorphous SiO₂/largely crystalline HfO₂ with an oxide layer of 75% Ti and 25% Ta", "family": "dipole layers between amorphous silica and largely crystalline hafnia", "design": {"dopant": "Ti", "codopant": "Ta", "share": 25}, "added_cations_1e14_per_cm2": {"Ta": 1.81, "Ti": 5.44}, "method": "Learned potentials made this structure. NEP89 quenched the two films, and PET-MAD relaxed them, and then, with every mass set to 25 u, melted the middle of the stack at 5000 K, held it at 3200 K for 4.5 ps, cooled it to 1400 K in 9 ps and then to 100 K, and relaxed it. r²SCAN at 500 eV (PAW, Γ point, dipole correction) then relaxed it for up to 12 steps, towards 0.12 eV/Å. Atoms tagged 0 stayed where the potentials put them, and those tagged 2 moved as one body. The undoped stacks' and crystalline oxides' values were calculated beforehand in the DFT code, with the same PAW files. A threshold shift is the vacuum step of a blank, which is the same stack with a layer of HfO₂, less this stack's.", "check_against_measurements": "This method missed its check: for six elements, differences between mean shifts were 0.32 V off, where 0.25 was allowed and predicting no change gives 0.44. That supports a large change's direction, and not its size. The other quantities are unchecked. Measured with Ti alone, in other stacks: about +0.25 V for 1 nm of its oxide (Maeng et al., Applied Physics Letters 96, 082905, 2010).", "limits": "There is no silicon channel, gate metal or fixed charge, and the layer was put at the interface by hand. The potentials have no explicit long-range electrostatics. PET-MAD's energies favour large dipoles more than r²SCAN's do, so it probably exaggerates differences between layers. The slab's free faces can set its gap. The melt's height is fixed by an assumed volume for each oxide, which the added thickness mostly repeats.", "note": "This is one small glass. Its step scatters from glass to glass by 0.6 to 1.2 V, depending on the layer, so only the mean of many is a prediction. A state's shares are as the DFT code divides it among the atoms, and another division would give other shares.", "zero_of_the_shifts": "The blank only adds HfO₂ to HfO₂, which should shift nothing, yet its vacuum step lies 0.26 ± 0.05 V from that of the stack with no layer, for an unknown cause. So the zero of these shifts is unsure by about that much, and those from the blank were mostly more negative than the measured ones.", "threshold_shift_of_all_cells_V": {"mean": -0.002, "standard_error": 0.066, "cells": 128, "mean_from_the_stack_with_no_layer": 0.263}, "r2SCAN": {"vacuum_step_hafnia_less_silica_eV": -1.274, "slab_gap_eV": 3.757, "highest_filled_state_shares": {"O": 0.95, "Si": 0.0, "Hf": 0.04, "Ti": 0.0, "Ta": 0.0}, "lowest_empty_state_shares": {"O": 0.21, "Si": 0.01, "Hf": 0.03, "Ti": 0.73, "Ta": 0.02}, "threshold_shift_V": -0.314, "largest_force_left_eV_per_angstrom": 0.76, "dopants": {"Ta": {"effective_coordination_number": 5.35, "oxygen_bond_angstrom": 1.954, "share_of_its_oxygens_on_Si": 0.17, "share_of_its_oxygens_on_Hf": 0.58}, "Ti": {"effective_coordination_number": 4.13, "oxygen_bond_angstrom": 1.848, "share_of_its_oxygens_on_Si": 0.23, "share_of_its_oxygens_on_Hf": 0.5}}, "Si_O_Si_bridges": 43, "oxygens_on_one_Si": 10, "O_O_bonds": 0}, "structure_from_the_learned_potentials": {"cell_angstrom": [10.5, 10.5, 29.0], "elements": "O Si O O Si O O O O O O O Si Si O O Si Si O O Si O O O O O O Si Si O Si Si O Si Si Si O Si O O O Si Si O O O O O Si Si O O Si Si O O O O O O Si O O O O Si O O O O Si O O O O Hf O O Hf O O O O O O O Hf O O O O O O Hf O O O O Hf O O O Hf Hf O O Hf Hf O O O O O O O O Hf O Hf O Hf Hf O Hf O Hf O Hf O Hf Hf O Hf O O Hf O Hf Hf O O Hf O Hf O O O Ti O O O O O O O O Ta O O Ti Ti O Ti Ti O O Ti O Ta", "tags": "1110101000100111000001001001111110110001010111110001001000010100101100101222221122111122212121221122121111222111111212221222212121112121222112111111111111111111111111111", "positions_angstrom": [[3.159, 6.522, 12.077], [2.054, 6.425, 10.888], [10.364, 1.508, 10.428], [10.174, 3.996, 5.166], [5.021, 2.211, 11.433], [6.128, 1.006, 5.644], [5.787, 1.553, 10.175], [4.032, 7.667, 8.267], [0.287, 7.834, 7.481], [8.171, 8.088, 7.831], [4.516, 0.761, 12.157], [9.475, 1.37, 5.557], [5.433, 10.312, 6.538], [3.082, 3.842, 9.412], [9.889, 8.562, 9.825], [8.974, 10.207, 11.585], [9.619, 8.668, 8.231], [2.504, 10.096, 6.799], [2.319, 4.42, 5.544], [2.261, 8.677, 5.997], [0.765, 8.012, 5.937], [6.922, 7.11, 9.896], [1.303, 0.606, 6.426], [10.314, 9.224, 5.326], [8.514, 7.722, 11.908], [5.412, 8.695, 6.22], [7.575, 3.194, 5.468], [4.472, 6.879, 12.94], [4.795, 9.691, 11.795], [2.503, 5.23, 9.947], [6.971, 7.71, 11.407], [8.847, 1.072, 10.757], [10.157, 4.066, 9.752], [4.936, 7.294, 6.963], [7.434, 8.441, 16.379], [0.635, 2.902, 10.356], [6.409, 2.52, 7.77], [6.594, 1.3, 8.831], [6.242, 6.45, 7.41], [1.893, 2.737, 9.346], [8.523, 5.543, 8.389], [9.703, 8.77, 11.443], [10.264, 0.127, 6.21], [8.092, 0.998, 9.328], [1.065, 3.38, 11.841], [0.552, 8.79, 12.365], [5.929, 6.788, 12.249], [6.332, 9.22, 11.604], [9.132, 2.937, 5.874], [0.816, 5.0, 5.798], [6.099, 10.469, 8.021], [2.074, 7.777, 10.015], [6.217, 2.586, 6.145], [9.75, 4.507, 8.263], [4.125, 8.621, 12.981], [9.269, 3.171, 7.478], [0.504, 5.069, 7.396], [4.152, 6.164, 6.086], [0.719, 6.55, 5.234], [4.066, 9.331, 10.413], [3.755, 4.588, 6.317], [4.526, 5.858, 14.186], [2.544, 9.824, 8.391], [3.454, 4.271, 7.881], [0.598, 6.182, 11.51], [7.463, 6.754, 8.403], [5.769, 3.06, 12.622], [8.006, 2.094, 11.669], [3.888, 0.28, 6.397], [4.923, 3.544, 5.818], [3.192, 8.636, 9.255], [9.679, 10.195, 7.673], [6.176, 2.127, 18.664], [2.713, 2.513, 21.814], [10.487, 2.505, 22.009], [4.117, 7.754, 22.304], [2.745, 0.756, 23.765], [7.997, 0.757, 23.766], [7.623, 5.134, 16.369], [6.432, 5.916, 18.069], [10.481, 6.001, 22.014], [7.991, 4.256, 23.78], [3.695, 2.597, 18.211], [6.596, 4.234, 19.998], [3.65, 9.444, 18.299], [3.949, 6.012, 18.267], [9.364, 4.252, 22.305], [2.741, 4.253, 23.775], [0.306, 0.75, 23.824], [9.154, 4.364, 20.168], [2.704, 5.999, 21.817], [9.079, 0.9, 16.99], [7.954, 5.999, 21.819], [7.678, 5.965, 19.751], [7.964, 2.515, 21.819], [10.488, 9.5, 22.006], [8.686, 0.7, 20.062], [3.776, 7.745, 20.217], [1.455, 2.504, 23.397], [7.994, 7.752, 23.77], [1.297, 7.639, 19.654], [5.552, 7.759, 23.834], [5.086, 7.758, 18.512], [2.943, 1.366, 15.531], [9.031, 6.107, 18.267], [10.258, 7.672, 16.156], [4.117, 4.256, 22.304], [6.706, 2.507, 23.401], [5.234, 9.504, 22.013], [3.888, 0.829, 20.145], [1.366, 4.296, 19.466], [0.964, 5.209, 14.192], [6.1, 10.023, 18.97], [3.854, 4.262, 20.19], [7.042, 4.439, 14.502], [0.302, 7.753, 23.829], [5.187, 4.184, 18.529], [5.557, 0.756, 23.827], [9.369, 7.75, 22.302], [5.55, 4.256, 23.833], [7.836, 9.376, 19.711], [4.123, 0.758, 22.301], [2.742, 7.752, 23.772], [6.701, 6.005, 23.405], [5.238, 2.508, 22.012], [10.17, 4.423, 18.152], [5.23, 6.007, 22.018], [2.262, 9.469, 19.693], [2.712, 9.503, 21.816], [2.523, 6.011, 19.65], [10.277, 7.753, 18.19], [5.501, 4.234, 16.444], [1.454, 9.5, 23.397], [3.683, 2.99, 14.71], [7.964, 9.503, 21.817], [2.423, 2.59, 19.763], [0.3, 4.251, 23.831], [9.374, 0.752, 22.299], [6.704, 9.504, 23.399], [1.411, 0.874, 19.646], [8.351, 8.732, 17.782], [1.45, 6.0, 23.401], [9.156, 7.824, 20.144], [8.04, 2.645, 19.558], [9.772, 4.886, 16.152], [4.065, 3.259, 10.595], [6.542, 7.687, 19.927], [0.68, 6.244, 15.748], [7.717, 6.985, 15.767], [7.735, 9.611, 15.294], [10.113, 2.483, 18.774], [8.15, 3.71, 17.784], [6.801, 1.914, 14.883], [1.919, 7.622, 14.739], [4.478, 0.704, 16.537], [0.583, 9.607, 18.253], [4.813, 0.773, 18.4], [1.124, 6.033, 17.607], [5.885, 8.429, 16.837], [0.164, 0.933, 17.916], [8.184, 0.874, 15.399], [9.139, 1.768, 14.114], [0.219, 4.786, 12.665], [2.019, 8.835, 13.554], [8.995, 4.298, 12.893], [1.4, 1.58, 16.767], [5.106, 4.136, 14.674], [2.293, 10.453, 14.307], [7.769, 2.914, 13.376]]}, "structure_after_r2SCAN": {"cell_angstrom": [10.5, 10.5, 29.0], "elements": "O Si O O Si O O O O O O O Si Si O O Si Si O O Si O O O O O O Si Si O Si Si O Si Si Si O Si O O O Si Si O O O O O Si Si O O Si Si O O O O O O Si O O O O Si O O O O Si O O O O Hf O O Hf O O O O O O O Hf O O O O O O Hf O O O O Hf O O O Hf Hf O O Hf Hf O O O O O O O O Hf O Hf O Hf Hf O Hf O Hf O Hf O Hf Hf O Hf O O Hf O Hf Hf O O Hf O Hf O O O Ti O O O O O O O O Ta O O Ti Ti O Ti Ti O O Ti O Ta", "tags": "1110101000100111000001001001111110110001010111110001001000010100101100101222221122111122212121221122121111222111111212221222212121112121222112111111111111111111111111111", "positions_angstrom": [[2.769, 7.063, 12.176], [1.959, 6.504, 10.834], [10.353, 1.484, 10.44], [10.174, 3.996, 5.166], [4.929, 2.129, 11.322], [6.128, 1.006, 5.644], [5.783, 1.425, 10.177], [4.032, 7.667, 8.267], [0.287, 7.834, 7.481], [8.171, 8.088, 7.831], [4.458, 0.759, 12.148], [9.475, 1.37, 5.557], [5.433, 10.312, 6.538], [3.042, 3.886, 9.399], [9.799, 8.57, 9.828], [8.882, 10.224, 11.598], [9.619, 8.668, 8.231], [2.504, 10.096, 6.799], [2.319, 4.42, 5.544], [2.261, 8.677, 5.997], [0.765, 8.012, 5.937], [6.86, 7.099, 9.853], [1.303, 0.606, 6.426], [10.314, 9.224, 5.326], [8.334, 7.716, 11.897], [5.412, 8.695, 6.22], [7.575, 3.194, 5.468], [4.293, 6.982, 12.897], [4.713, 9.677, 11.839], [2.805, 5.277, 10.216], [6.809, 7.702, 11.343], [8.814, 1.094, 10.766], [10.026, 4.065, 9.784], [4.936, 7.294, 6.963], [6.675, 8.865, 16.005], [0.528, 2.929, 10.385], [6.409, 2.52, 7.77], [6.594, 1.3, 8.831], [6.242, 6.45, 7.41], [1.734, 2.931, 9.31], [8.523, 5.543, 8.389], [9.523, 8.751, 11.424], [10.264, 0.127, 6.21], [8.097, 1.035, 9.32], [0.874, 3.411, 11.895], [0.36, 8.633, 12.321], [5.655, 6.786, 12.043], [6.233, 9.231, 11.512], [9.132, 2.937, 5.874], [0.816, 5.0, 5.798], [6.099, 10.469, 8.021], [1.946, 7.706, 9.784], [6.217, 2.586, 6.145], [9.75, 4.507, 8.263], [4.195, 8.682, 13.117], [9.269, 3.171, 7.478], [0.504, 5.069, 7.396], [4.152, 6.164, 6.086], [0.719, 6.55, 5.234], [3.864, 9.229, 10.54], [3.755, 4.588, 6.317], [4.202, 5.797, 13.936], [2.544, 9.824, 8.391], [3.454, 4.271, 7.881], [0.458, 6.163, 11.24], [7.463, 6.754, 8.403], [5.642, 3.177, 12.331], [8.028, 2.167, 11.672], [3.888, 0.28, 6.397], [4.923, 3.544, 5.818], [3.146, 8.61, 9.238], [9.679, 10.195, 7.673], [5.323, 2.623, 18.366], [1.826, 3.01, 21.436], [9.6, 3.001, 21.631], [3.23, 8.251, 21.926], [1.858, 1.253, 23.387], [7.11, 1.253, 23.387], [6.994, 5.578, 16.081], [5.652, 6.336, 17.668], [9.594, 6.498, 21.635], [7.104, 4.752, 23.402], [2.777, 3.06, 17.896], [5.782, 4.72, 19.602], [2.86, 9.908, 17.915], [3.172, 6.491, 17.885], [8.477, 4.748, 21.926], [1.854, 4.75, 23.397], [-0.581, 1.246, 23.446], [8.32, 4.781, 19.772], [1.817, 6.496, 21.439], [8.233, 1.358, 16.988], [7.067, 6.496, 21.441], [6.85, 6.477, 19.363], [7.076, 3.012, 21.441], [9.6, 9.996, 21.627], [7.913, 1.23, 19.716], [2.956, 8.239, 19.83], [0.567, 3.001, 23.018], [7.106, 8.249, 23.392], [0.442, 8.101, 19.351], [4.665, 8.256, 23.456], [4.269, 8.257, 18.09], [2.343, 1.482, 14.976], [8.205, 6.55, 17.871], [9.64, 8.047, 15.79], [3.23, 4.752, 21.926], [5.818, 3.004, 23.023], [4.346, 10.001, 21.634], [3.015, 1.288, 19.798], [0.495, 4.921, 19.394], [0.54, 5.467, 14.014], [5.314, 10.544, 18.572], [2.988, 4.74, 19.815], [6.696, 4.719, 14.28], [-0.585, 8.249, 23.451], [4.33, 4.663, 18.185], [4.67, 1.252, 23.449], [8.482, 8.247, 21.923], [4.663, 4.752, 23.455], [7.032, 9.895, 19.32], [3.236, 1.254, 21.922], [1.854, 8.249, 23.394], [5.814, 6.501, 23.026], [4.351, 3.005, 21.633], [9.474, 4.904, 17.901], [4.343, 6.504, 21.64], [1.476, 9.878, 19.328], [1.824, 10.0, 21.438], [1.732, 6.51, 19.293], [9.489, 8.193, 17.82], [4.927, 4.428, 16.198], [0.566, 9.996, 23.018], [3.2, 3.066, 14.179], [7.076, 9.999, 21.439], [1.402, 3.088, 19.388], [-0.588, 4.748, 23.452], [8.487, 1.248, 21.921], [5.816, 10.001, 23.02], [0.61, 1.213, 19.244], [7.574, 9.152, 17.409], [0.562, 6.496, 23.022], [8.302, 8.301, 19.76], [7.177, 3.114, 19.167], [9.159, 5.313, 15.873], [3.951, 3.032, 10.426], [5.722, 8.193, 19.49], [0.088, 6.608, 15.503], [6.99, 7.426, 15.375], [7.025, 10.104, 15.008], [9.905, 2.993, 18.308], [7.551, 4.035, 17.423], [6.045, 2.378, 14.697], [1.59, 7.765, 14.765], [3.791, 1.131, 16.209], [-0.143, 9.983, 17.806], [3.949, 1.275, 18.083], [0.405, 6.465, 17.391], [5.119, 8.864, 16.428], [-0.453, 1.299, 17.478], [7.371, 1.339, 15.385], [8.554, 2.174, 14.285], [-0.056, 4.907, 12.484], [1.89, 8.675, 13.354], [8.662, 4.594, 12.595], [0.722, 1.618, 16.136], [4.757, 3.989, 14.477], [2.122, 10.407, 13.834], [7.476, 3.253, 13.166]]}, "run_times": ["melt and quench of 2 cells with the learned potential PET-MAD, 64 runs (169 atoms): 2,321 to 8,262 s each on 4 vCPUs (AMD EPYC, Intel Xeon).", "r²SCAN relaxation, 128 runs (169 atoms): 108 to 1,834 s each on 16 vCPUs (AMD EPYC, Intel Xeon).", "HSE06 single point, 4 runs (169 atoms): 456 to 996 s each on 16 vCPUs (AMD EPYC, Intel Xeon)."]}